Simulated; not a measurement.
{"formula": "BaSrRhGa", "space_group": "R3m", "property": "electric field gradients and quadrupole couplings", "method": {"name": "r²SCAN+rVV10", "program": "dft", "known_error": "In our tests on 74 crystals, 83 quadrupole couplings of various elements lay typically 10% from the measured ones, and within 25% four times in five, though small ones can be far off."}, "notes": ["The gradients are for atoms at rest. Vzz is the tensor's principal value of largest size. A coupling is the size of eQVzz/h, for the isotope's tabulated quadrupole moment Q (Stone, IAEA, INDC(NDS)-0833, 2021)."], "caution": "Some of these results are doubtful; see the notes after them.", "structure": {"cell": {"a": 4.33, "c": 25.4}, "sites": [["Ba", "3a", 0, 0, 0], ["Sr", "3a", 0, 0, 0.1694], ["Rh", "3a", 0, 0, 0.7535], ["Ga", "3a", 0, 0, 0.4217]], "relaxed_in": "r²SCAN+rVV10", "starting_structure": "a calculated one from the Alexandria database"}, "values": {"sites": {"Ba": {"Vzz_1e21_V_per_m2": -9.41, "asymmetry": 0.0, "isotope": "137Ba", "quadrupole_coupling_size_MHz": 53.7, "highest_NQR_line_MHz": 26.8}, "Sr": {"Vzz_1e21_V_per_m2": -2.12, "asymmetry": 0.0, "isotope": "87Sr", "quadrupole_coupling_size_MHz": 15.7, "highest_NQR_line_MHz": 2.61}, "Rh": {"Vzz_1e21_V_per_m2": 5.27, "asymmetry": 0.0}, "Ga": {"Vzz_1e21_V_per_m2": 9.6, "asymmetry": 0.0, "Vzz_axis": "along c", "isotope": "69Ga", "quadrupole_coupling_size_MHz": 39.7, "highest_NQR_line_MHz": 19.8}}}, "ground_state": {"method": "r²SCAN+rVV10", "program": "dft", "energy_above_hull_meV_per_atom": 37, "magnetic_order": "none"}, "notes_on_the_results": {"notes": ["By Löwdin's projections, Ga's p orbital along the axis of Vzz holds 0.72 electrons, and the two across it 0.73 each on average. These counts move charge from anions to cations, so they compare only between sites with like neighbours, and to about 0.03 electron. In our tests an imbalance of under 0.2 electron followed the gradient poorly.", "At Ba, Sr and Rh, a coarser mesh of k-points may change the gradient by up to a quarter, or by 0.04 × 10²¹ V/m² where it is small."]}, "run_times": {"this_property": ["r²SCAN+rVV10 single point with electric field gradients, 2 runs (4 atoms): 13 s (3,200 k-points) and 27 s (8,788 k-points) on 16 vCPUs (AMD EPYC).", "r²SCAN+rVV10 single point (4 atoms, 1,728 k-points): 33 s on 4 vCPUs (AMD EPYC).", "Together these used 13 vCPU-minutes."]}}